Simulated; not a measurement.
{"formula": "Ba2ScZrSe6", "space_group": "Fm-3m", "property": "electric field gradients and quadrupole couplings", "method": {"name": "r²SCAN+rVV10", "program": "dft", "known_error": "In our tests on 74 crystals, 83 quadrupole couplings of various elements lay typically 10% from the measured ones, and within 25% four times in five, though small ones can be far off."}, "notes": ["The gradients are for atoms at rest. Vzz is the tensor's principal value of largest size."], "structure": {"cell": {"a": 10.437}, "sites": [["Ba", "8c", 0.25, 0.25, 0.25], ["Sc", "4a", 0, 0, 0], ["Zr", "4b", 0.5, 0.5, 0.5], ["Se", "24e", 0.2494, 0, 0]], "relaxed_in": "r²SCAN+rVV10", "starting_structure": "a calculated one from the Alexandria database"}, "values": {"sites": {"Ba": {"Vzz_1e21_V_per_m2": 0.0}, "Sc": {"Vzz_1e21_V_per_m2": 0.0}, "Zr": {"Vzz_1e21_V_per_m2": 0.0}, "Se": {"Vzz_1e21_V_per_m2": -6.45, "asymmetry": 0.0, "Vzz_axis": "along ⟨100⟩ (along its bonds to Sc and Zr)"}}}, "ground_state": {"method": "r²SCAN+rVV10", "program": "dft", "energy_above_hull_meV_per_atom": 112, "magnetic_order": "none"}, "notes_on_the_results": {"notes": ["Among the atoms of Se, Vzz lies along 3 different directions.", "By Löwdin's projections, Se's p orbital along the axis of Vzz holds 1.56 electrons, and the two across it 1.57 each on average. These counts move charge from anions to cations, so they compare only between sites with like neighbours, and to about 0.03 electron. In our tests an imbalance of under 0.2 electron followed the gradient poorly."]}, "run_times": {"this_property": ["r²SCAN+rVV10 single point with electric field gradients (10 atoms, 11×11×11 k-mesh): 7 s on 16 vCPUs (AMD EPYC).", "r²SCAN+rVV10 single point with electric field gradients (10 atoms, 9×9×9 k-mesh): 19 s on 4 vCPUs (AMD EPYC).", "r²SCAN+rVV10 single point (10 atoms, 7×7×7 k-mesh): 22 s on 4 vCPUs (AMD EPYC).", "Together these used 4.6 vCPU-minutes."]}}